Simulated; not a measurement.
{"formula": "AgRuF5", "space_group": "C2/c", "property": "band gap", "method": {"name": "HSE06, without phonons or spin–orbit coupling", "program": "dft", "known_error": "In our one test on a magnet of a 4d or 5d metal HSE06's gap was about 2 eV wider than the measured one, and in 44 magnetic insulators of 3d metals it missed by 0.7 eV on average."}, "notes": ["Whether the gap is direct is judged in the zone of the magnetic cell, which is twice as large as the crystal's primitive cell and folds its bands.", "The remaining notes are on the crystal's structure and ground state.", "r²SCAN can choose the wrong magnetic order, or give one to a crystal that really has none."], "caution": "The crystal's structure or ground state is in some doubt; see the notes after the results.", "structure": {"cell": {"a": 8.91, "b": 10.148, "c": 6.214, "beta": 126.91}, "sites": [["Ag", "4e", 0, 0.1121, 0.25], ["Ru", "4c", 0.25, 0.25, 0], ["F", "4e", 0, 0.6672, 0.25], ["F", "8f", 0.1433, 0.0895, 0.0247], ["F", "8f", 0.256, 0.3084, 0.2925]], "relaxed_in": "r²SCAN", "starting_structure": "a guess, made by putting other elements into another crystal's structure, and relaxing or resizing it with learned potentials"}, "values": {"band_gap_eV": 2.3, "gap_type": "direct", "least_direct_gap_eV": 2.3}, "ground_state": {"method": "r²SCAN", "program": "dft", "energy_above_hull_meV_per_atom": 0, "band_gap_eV": 0.77, "magnetic_order": "antiferromagnetic"}, "notes_on_the_results": {"notes": ["The remaining notes are on the crystal's structure and ground state.", "An estimate puts this formula's other structure higher. It rests on a stored DFT result in the DFT code's r²SCAN+rVV10, shifted by a fit to the scale of the DFT code's r²SCAN. Only the shift depends on a structure that a learned potential relaxed.", "The ground state leaves out spin–orbit coupling, which is strong on Ru, and can change or remove the moments, and with them the order and any gap."]}, "run_times": {"this_property": ["HSE06 single point with band energies (28 atoms, 18 k-points, bands at 9 k-points, spin-polarised): 2.0 min on 16 vCPUs (AMD EPYC)."]}}